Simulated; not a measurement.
{"formula": "Rb3PbCe2S6", "space_group": "C2/m", "property": "Bader charges", "method": {"name": "r²SCAN+rVV10, with Bader's analysis of the density", "program": "our DFT code", "known_error": "In our tests on over 100 crystals, our DFT code's and VASP's mean charges of an element differed by 0.01 e in the median, and by about 0.3 e at most, in perchlorates, where our DFT code's match a calculation with all the electrons."}, "notes": ["A Bader charge is not an oxidation state: in a salt it's usually smaller, and in an alloy it also counts how the atoms share the space.", "Our own script averages the atoms' charges, and gives any maximum of the density on a bond between two like atoms of a non-metal or metalloid to those atoms.", "Electrons between the atoms, as in an electride, count as an atom's unless the density has a maximum there.", "The values leave out spin–orbit coupling.", "The remaining notes are on the crystal's structure and ground state.", "r²SCAN leaves the 4f electron of trivalent Ce at the Fermi level, which can make an insulator a metal. A partly filled 4f shell has several states in r²SCAN, and a calculation can end in one that is up to 0.1 eV per atom above the lowest.", "r²SCAN+rVV10 can give a metal moments that are too large, or that the real one lacks, and can choose the wrong order."], "caution": "The crystal's structure or ground state is in some doubt; see the notes after the results.", "values": {"mean_charges_e": {"Rb": 0.8, "Pb": 1.05, "Ce": 1.96, "S": -1.23}, "mean_basin_volumes_Å3": {"Rb": 28.0, "Pb": 25.4, "Ce": 19.6, "S": 33.4}}, "structure": {"cell": {"a": 7.307, "b": 12.638, "c": 7.937, "beta": 107.8}, "sites": [["Rb", "2a", 0, 0, 0], ["Rb", "4g", 0, 0.3409, 0], ["Pb", "2d", 0, 0.5, 0.5], ["Ce", "4h", 0, 0.1673, 0.5], ["S", "4i", 0.2133, 0, 0.6971], ["S", "8j", 0.2433, 0.3236, 0.7002]], "relaxed_in": "r²SCAN+rVV10", "starting_structure": "a calculated one from the Alexandria database"}, "ground_state": {"method": "r²SCAN+rVV10", "program": "our DFT code", "energy_above_hull_meV_per_atom": 0, "magnetic_order": "antiferromagnetic", "kind_of_order_is_decided_in_this_method": false}, "notes_on_the_results": {"notes": ["The remaining notes are on the crystal's structure and ground state.", "The magnetic order is undecided, since the states that were compared may fill their orbitals differently.", "The ground state's Fermi level lies less than 0.1 eV above a gap of about 0.9 eV, with 2 electrons between them for every 24 atoms, and less than 0.1 eV below a gap of about 0.6 eV, with 2 holes between them for every 24 atoms."]}, "run_times": {"this_property": ["Our DFT code, r²SCAN+rVV10 single point with Bader charges (24 atoms, 144 k-points, spin-polarised): 14 min on 16 vCPUs (Intel Xeon)."]}}